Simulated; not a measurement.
{"formula": "Bi2O2(C4O4)", "space_group": "C2/m", "property": "refractive index and optical absorption", "method": {"name": "r²SCAN+rVV10 by independent particles, moved to HSE06's gap, without excitons, local fields, phonons or spin–orbit coupling", "program": "dft", "known_error": "In our tests on 54 crystals with direct gaps over 1.2 eV, it missed the refractive index measured below the gap by 3% on average, while Abbe numbers were about a quarter too high, and absorption near the edge was often only half the measured."}, "notes": ["Local fields would lower the index and the absorption most for light polarised perpendicular to its layers. In our tests on four layered semiconductors, that index less the one within the layers was 0.2 to 0.6 too high, so a large birefringence may be half the real one, and a small one many times too small or of the wrong sign. If p, d or f levels of Bi form a band edge, spin–orbit coupling mixes them, which can brighten a weak or forbidden transition, though not one that parity forbids, and can shrink the spread between polarisations.", "The onsets share the error of HSE06's gap. In our tests on 150 semiconductors to which it gave 1 to 4 eV, HSE06 missed the measured gap by 0.3 eV on average, and was up to about 1 eV too narrow in ionic ones.", "Coordinates of k are in the reciprocal axes of the conventional cell.", "The remaining notes are on the crystal's structure and ground state.", "Without spin–orbit coupling, a wide gap in r²SCAN+rVV10 of an oxide of Bi is typically within about 10% of the measured edge of absorption."], "caution": "Some of these results are doubtful; see the notes after them.", "values": {"refractive_index_at_long_wavelengths": 2.09, "electronic_permittivity": 4.37, "refractive_index_at_589_nm": 2.17, "refractive_index_at_589_nm_by_polarisation": {"at 35° from a": 1.94, "along b": 2.21, "at 40° from c": 2.33}, "birefringence_at_long_wavelengths": 0.344, "birefringence_at_589_nm": 0.39, "abbe_number": 19, "onset_of_direct_absorption_at_1_per_μm_eV": 4.0, "onset_above_band_gap_eV": 0.6, "onset_of_direct_absorption_at_10_per_μm_eV": 4.6, "direct_absorption_at_589_nm_per_μm": 0, "efficiency_of_an_ideal_solar_cell_0.5_μm_thick_by_direct_absorption_percent": 0.0}, "structure": {"cell": {"a": 9.633, "b": 7.889, "c": 4.296, "beta": 95.44}, "sites": [["Bi", "4i", 0.1463, 0, 0.2928], ["C", "8j", 0.0569, 0.4071, 0.1263], ["O", "4i", 0.0743, 0, 0.766], ["O", "8j", 0.1317, 0.305, 0.2896]], "relaxed_in": "r²SCAN+rVV10", "starting_structure": "a calculated one from the Open Quantum Materials Database"}, "ground_state": {"method": "r²SCAN+rVV10", "program": "dft", "energy_above_hull_meV_per_atom": 274, "magnetic_order": "none"}, "notes_on_the_results": {"notes": ["Every transition is moved up by 1.07 eV, which makes the least direct gap 3.76 eV, as in HSE06. The band gap in HSE06 is 3.40 eV, and without phonons nothing is absorbed between the two.", "The transition across r²SCAN+rVV10's least direct gap, at the zone-boundary point k = (1, 0, 0), is forbidden or nearly so: its Kane energy 2|p|²/m is under 0.01 eV. The first transition at that point whose mean Kane energy is 1 eV or more lies 0.87 eV higher.", "Some polarisation reaches 1 per μm at 3.96 eV, and at 4.07 eV all of them do, a spread of 0.11 eV.", "Up to 11 eV, the mean ε₂, smoothed, has peaks of 9.8 at 4.9 eV, 5.0 at 6.1 eV and 6.3 at 8.2 eV.", "Spin–orbit coupling, which is left out, narrows the least direct gap by 0.11 eV, and may move the onsets by as much."]}, "run_times": {"this_property": ["HSE06 single point with band energies (12 atoms, 75 k-points, bands at 2 k-points): 41 s on 16 vCPUs (Intel Xeon).", "r²SCAN+rVV10 single point with independent-particle optics, 2 runs (12 atoms, 120 k-points): 14 s (1 k-point for the optics, 20 empty bands) and 4.7 min (36 empty bands) on 4 vCPUs (Intel Xeon).", "Together these used 31 vCPU-minutes."]}}